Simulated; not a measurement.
{"formula": "Ag3ThI2Br6", "space_group": "C2/m", "property": "Bader charges", "method": {"name": "r²SCAN+rVV10, with Bader's analysis of the density", "program": "our DFT code", "known_error": "In our tests on over 100 crystals, our DFT code's and VASP's mean charges of an element differed by 0.01 e in the median, and by about 0.3 e at most, in perchlorates, where our DFT code's match a calculation with all the electrons."}, "notes": ["A Bader charge is not an oxidation state: in a salt it's usually smaller, and in an alloy it also counts how the atoms share the space.", "Our own script averages the atoms' charges, and gives any maximum of the density on a bond between two like atoms of a non-metal or metalloid to those atoms.", "Electrons between the atoms, as in an electride, count as an atom's unless the density has a maximum there.", "The values leave out spin–orbit coupling."], "caution": "The crystal's structure or ground state is in some doubt; see the notes after the results.", "structure": {"cell": {"a": 14.072, "b": 8.157, "c": 6.54, "beta": 93.53}, "sites": [["Ag", "2a", 0, 0, 0], ["Ag", "4f", 0.25, 0.25, 0.5], ["Th", "2d", 0, 0.5, 0.5], ["I", "4i", 0.1712, 0, 0.2439], ["Br", "4i", 0.344, 0, 0.7578], ["Br", "8j", 0.0864, 0.2488, 0.7525]], "relaxed_in": "r²SCAN+rVV10", "starting_structure": "a calculated one from the Alexandria database"}, "values": {"mean_charges_e": {"Ag": 0.51, "Th": 2.45, "I": -0.26, "Br": -0.58}, "mean_basin_volumes_Å3": {"Ag": 19.6, "Th": 21.2, "I": 41.2, "Br": 35.3}}, "ground_state": {"method": "r²SCAN+rVV10", "program": "our DFT code", "energy_above_hull_meV_per_atom": 58, "magnetic_order": "none"}, "notes_on_the_results": {"notes": ["The remaining notes are on the crystal's structure and ground state.", "The ground state's Fermi level lies about 0.2 eV below a gap of about 2.5 eV, with 1 hole between them for every 12 atoms.", "By the formula's charges, there are holes on its Ag or its anions, which r²SCAN+rVV10 may spread too far. So the real crystal may have moments or a gap, as most other salts with such holes do in our calculations."]}, "run_times": {"this_property": ["Our DFT code, r²SCAN+rVV10 single point with Bader charges (12 atoms, 240 k-points): 26 s on 16 vCPUs (Intel Xeon)."]}}